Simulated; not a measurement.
{"formula": "Ho2Pd2Pb", "space_group": "P4/mbm", "property": "optical response and colour of a metal", "method": {"name": "r²SCAN", "program": "our DFT code", "known_error": "In our tests on 21 metals, its reflectance near 633 nm missed the measured one by 4 percentage points in the median, but by 19 to 28 in copper, TiN and AuAl₂, and in an earlier test by 38 in VN."}, "notes": ["The spectrum is that of independent particles, without local fields or spin–orbit coupling. The free electrons' damping isn't calculated, but taken as 0.1 eV. The transitions between bands are smeared by 0.1 eV, and their lifetimes, which would smooth peaks and dips, are left out.", "A reflectance is a flat surface's at normal incidence, and the colour is that of its mirror reflection in daylight. They and ε are means over polarisations. The film is free-standing and has that mean ε, and the sunlight is AM1.5G. The sphere is far smaller than the wavelength, and a value for a range is a mean over photon energy. The dip is the lowest clear local minimum from 390 to 750 nm, and its place is only rough.", "The 4f electrons of Ho are held in the core, so every transition from or to them is missing.", "The lowest plasmon is taken as the first energy at which ε₁ rises through zero with an ε₂ under 2, or under 5 if that zero is sharp. The strongest peak of energy loss can lie far higher. Over 8 eV ε₁ often grazes zero, so the plasmon can be many eV wide, and another zero could have counted. Its energy hasn't been tested against measurement.", "The remaining notes are on the crystal's structure and ground state.", "Ho is calculated as trivalent, with its 4f electrons held in the core, so their moment and levels are left out. Its PAW file is pslibrary's, regenerated with an added f projector that was set by agreement with VASP.", "The ground state's values with spin–orbit coupling are our DFT code's without it, plus the changes that VASP finds in r²SCAN, since our DFT code can't add it with our PAW files that hold 4f electrons in the core."], "caution": "The crystal's structure or ground state is in some doubt; see the notes after the results.", "values": {"unscreened_plasma_energy_of_free_electrons_eV": 4.41, "least_unscreened_plasma_energy_over_polarisations_eV": 3.7, "polarisation_of_plasmon_and_onset": "along c", "lowest_plasmon_eV": 13.21, "interband_onset_eV": null, "reflectance_percent": {"450 nm": 52, "550 nm": 50, "633 nm": 52, "650 nm": 52}, "permittivity_at_633_nm": {"ε1": -0.26, "ε2": 18}, "dip_in_reflectance": {"wavelength_nm": 540, "reflectance_percent": 49}, "interband_ε2": {"0.5 eV": 48, "0.75 eV": 45, "1 eV": 41, "1.25 eV": 24, "1.5 eV": 18, "2 eV": 18, "3 eV": 15, "5 eV": 6.6}, "plasmonic_quality_−ε1/ε2_at_633_nm": 0.01, "colour_CIELAB": {"L*": 77, "a*": 2, "b*": -1, "C*": 2}, "sunlight_absorbed_by_an_opaque_piece_percent": 41, "daylight_through_a_10_nm_film_percent": 26, "width_of_hyperbolic_range_eV": 0.0, "absorption_of_a_small_sphere_in_water_um2_per_um3": {"400 to 700 nm": 16, "700 to 1350 nm": 5.9}, "mean_interband_ε2_from_800_to_2500_nm": 35}, "structure": {"cell": {"a": 7.81, "c": 3.59}, "sites": [["Ho", "4g", 0.172, 0.672, 0], ["Pd", "4h", 0.3747, 0.8747, 0.5], ["Pb", "2b", 0, 0, 0.5]], "relaxed_in": "r²SCAN", "starting_structure": "a measured one from the Crystallography Open Database"}, "ground_state": {"method": "r²SCAN", "program": "our DFT code", "energy_above_hull_meV_per_atom": 0, "magnetic_order_without_4f_moments": "none"}, "notes_on_the_results": {"notes": ["The free electrons' plasma energy is 4.41 eV (3.7 across c and 5.6 along c). The plasmon is given for light polarised along c, where the crystal conducts best. That polarisation's ε₁ first rises through zero at 2.27 eV, but with an ε₂ of 15 that is too damped to count as a plasmon. The lowest zero that is sharp, or has little loss, is the plasmon at 13.21 eV.", "For light polarised along c, the ε₂ of the transitions between bands is already over 1 at 0.3 eV, the lowest energy that is looked at, so no onset is given. A clear window, in which it stays under 1 just above the plasmon, is looked for only where the plasmon lies under 5 eV.", "At 633 nm, depending on the polarisation, it reflects 53% across c and 51% along c, a contrast of 2 points.", "The absorption of a small sphere of it in water has no strong, clear peak between 0.5 and 5 eV, but rises to 78 μm² per μm³ by 5 eV. The sphere's plasmon needs ε₁ near −3.5 and a small ε₂.", "From 0.56 eV to 0.94 eV, ε₁ is negative for one polarisation and positive for another, and that is the widest of several such stretches. But to count as hyperbolic it has to be larger in size than ε₂ in both, and no such range is 0.05 eV wide. Within that stretch it comes nearest at 0.76 eV, where ε is 8.8 + 48i across c and −49 + 51i along c.", "The remaining notes are on the crystal's structure and ground state.", "Learned potentials relaxed some other structures of this formula and put them higher, and DFT didn't calculate them, so one may still be lower."]}, "run_times": {"this_property": ["Our DFT code, r²SCAN single point with independent-particle optics (10 atoms, 256 k-points, 103 empty bands): 48 min on 4 vCPUs (AMD EPYC)."]}}